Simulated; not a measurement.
{"formula": "LaAuSi3", "space_group": "P2/m", "property": "plasma frequency and Fermi velocity", "method": {"name": "r²SCAN", "program": "The DFT code and BoltzTraP2 26.3.1", "known_error": "In our tests on 28 metals, its plasma frequencies missed the measured ones by 13% in the median and were mostly too high, most of all in the magnets Fe and FeSn, at 1.7 and 2.6 times the measured."}, "notes": ["BoltzTraP2 interpolated the bands from 16600 irreducible k-points. The sums over the Fermi surface are at 300 K, without spin–orbit coupling. The plasma frequency is Drude's, unscreened. All electrons are taken to have one mean free path λ, which isn't calculated. Correlations that make electrons heavier are left out."], "values": {"plasma_frequency_eV": 2.66, "rms_fermi_velocity_1e5_m_per_s": 4.77, "resistivity_times_mean_free_path_1e-16_ohm_m2": 36.6, "lowest_plasma_frequency_eV": 1.79, "highest_plasma_frequency_eV": 3.26, "resistivity_times_mean_free_path_along_best_axis_1e-16_ohm_m2": 24.3, "resistivity_times_mean_free_path_along_worst_axis_1e-16_ohm_m2": 68.7}, "structure": {"cell": {"a": 4.355, "b": 4.185, "c": 11.19, "beta": 99.61}, "sites": [["La", "2m", 0.1807, 0, 0.3401], ["Au", "2n", 0.3294, 0.5, 0.779], ["Si", "2m", 0.4358, 0, 0.0981], ["Si", "2n", 0.1004, 0.5, 0.1045], ["Si", "2n", 0.2746, 0.5, 0.5519]], "relaxed_in": "r²SCAN", "starting_structure": "a calculated one from the Alexandria database"}, "ground_state": {"method": "r²SCAN", "program": "dft", "energy_above_hull_meV_per_atom": 96, "magnetic_order": "none"}, "notes_on_the_results": {"notes": ["The plasma frequency is 3.26 eV along b, 2.72 along a and 1.79 normal to the ab plane, with a root mean square of 2.66. On their own k-mesh, these sums have 0.24 states per eV and atom at the Fermi level.", "The resistivity times λ is 24.3 × 10⁻¹⁶ Ω m² along b, 38.2 at 4° from a and 68.7 at 4° from the normal to the ab plane, with a harmonic mean of 36.6."]}, "run_times": {"this_property": ["r²SCAN single point with band energies, 22 runs (10 atoms, 240 k-points): from 7 s (bands at 109 k-points) to 53 s (bands at 1,844 k-points) on 16 vCPUs, summing to 10 min.", "BoltzTraP2, band interpolation and Boltzmann transport, 4 runs (10 atoms, 4 bands): from 3 s (109 irreducible k-points) to 23 s (2,170 irreducible k-points) on 4 vCPUs (AMD EPYC), summing to 34 s.", "BoltzTraP2, band interpolation and Boltzmann transport, 2 runs (10 atoms, 4 bands): 69 s (5,981 irreducible k-points) and 15 min (16,600 irreducible k-points) on 32 vCPUs.", "Together these used 11 vCPU-hours."]}}